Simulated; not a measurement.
{"film": "amorphous In–Ga–Zn oxide (In:Ga:Zn = 4:1:1)", "defect": "one added O", "series": "Added O atoms in amorphous In–Ga–Zn oxide (In:Ga:Zn = 4:1:1), from site to site", "method": "Plane-wave PAW DFT in our DFT code, at the one k-point (¼, ¼, ¼) and at the film's own fixed lattice. r²SCAN found the structures, with the middle of a smooth cutoff at 330 eV in the searches and then at 540 eV. HSE06, DD-PBE0 and HISS are single points at those structures, at 510 eV. DD-PBE0 has 1/ε∞ = 0.257 of exact exchange, by the film's calculated ε∞, and HISS is a double range-separated hybrid. An even number of electrons was relaxed without spin, and then tested for a lower magnetic state in r²SCAN, but in the hybrids only at a peroxide's saddles with a narrow gap. \"HSE06, relaxed\" is no single point, but has each structure converged again in HSE06. At each charge DFT relaxed starting structures about the site. Where a first round of those gave a form of the wanted sort, with an even number of electrons, a learned potential proposed more. The lowest form of that sort was taken, which needn't be the lowest in the cell. Where hops were searched, it then settled, step by step, into any lower minimum that it reaches with its charge kept, either over less than 0.2 eV or, if that minimum is no hop away, by a way no higher than its lowest hop. The film wasn't annealed about it. At −2 the added O is an oxide ion like the rest, and is taken to be the one that is left over when all O are matched to the perfect film's sites by the least movement. At 0 two O are bonded, as a peroxide. The first starts lay within about 3.5 Å of the chosen O, and were followed wherever they relaxed to. The charge −1, which has one hole within 4.2 Å of the added O, was searched from their forms. A single hole counts as trapped if two atoms have at least 0.45 of its spin in r²SCAN, by Hirshfeld's moments. r²SCAN tends to spread a hole, and to distort the film too little about it. It may find none where a hybrid would, and the hybrids' single points may bind one too weakly. That, or a missed form, would make the correlation energy U too low. So a hole was also relaxed in HSE06 directly, with the metals pushed back from one O near the defect, and the spin set there. It began from r²SCAN's lowest minimum, or from the form with no hole, and r²SCAN's starts may include its result. In \"HSE06, relaxed\", levels and comparisons between sites take the lower of the two forms, unless that hole went over 4.2 Å away. Where it's over 0.1 eV the lower, those comparisons leave out the other methods' values that involve this charge, as a film's means always do. They leave out those values in every method where HSE06's hole didn't stay at the defect, and r²SCAN's lies over 0.2 eV above one that spread or went elsewhere. A formation energy has the Fermi level at the same method's conduction edge, counts O from ½O₂ at rest, and has Kumagai and Oba's correction for a charge's images. A level (q/q′) is the Fermi level at which those charges' lowest forms tie. Unless they say otherwise, levels are counted from the same method's conduction edge in the perfect cell, with its atoms at rest, so a positive one is in the band. The valence edge is that cell's highest filled level, and a level under it means that the holes would rather be in the band. Two charges' forms may lie at different places, and what is calculated from both then includes the energy of that move. The edges are from a 2×2×2 mesh through Γ. Electrons that spread over more than a quarter of the atoms are the band's, and give no value. Atoms' charges and spins, lengths and harmonic wavenumbers are r²SCAN's, the last with all but the defect's own atoms held. A free energy adds the ideal gases, those atoms' modes and an O₂'s spin states, less the chosen O's three modes for each O of the film that those atoms include or replace, and no other change in the film's vibrations or edges. To see whether the glass itself had relaxed, each of r²SCAN's forms was undone and relaxed, which can miss a gain. A form one hop away wasn't, and may include one. It's the end of a hop that was recorded, and others may end lower. In, Ga and Zn count as bonded to O, F or N within 2.65, 2.35 and 2.5 Å, and to Cl within 0.35 more. Two anions are bonded within 2.1 Å, or 2.3 with Cl. A metal's count of O leaves out an added O₂. Its bond to O is broken or made if it passes that length by 0.15 Å on both sides. Coordinates are in Å from the middle of the defect's anions, or from the O that has most of a lone hole, as are a form's distances to the chosen site and to other forms. The film's change leaves out any atom that is added or taken out, with its bonds.", "film's_making": "The film is modelled by 7 cubic, periodic and stoichiometric cells of 174 atoms, with no surface and no hydrogen of their own. A learned potential cooled each from a melt, at 10 K/ps from 1,900 to 700 K, at no pressure. 1 more of this film's cells was dropped for beginning to crystallise. r²SCAN relaxed the cells to zero pressure, though a cube keeps a shear stress of about 1 GPa, and aged them: it put a vacancy (neutral, and +2) or a proton at each O, or a hydride beside each metal atom, relaxed, undid that and relaxed again, and kept any form that was over 0.04 eV lower with no O–O or metal–metal bond. A wider search can still find lower ones. A sputtered or ALD film isn't made so, and its structure may differ.", "known_errors": "At 30 sites of ten such defects in three compositions, r²SCAN's search was repeated with up to twice the starts and other random shakes. Of their 55 forms, 51 kept their energy within 0.05 eV. The other four differed by 0.3 to 0.5 eV (20 to 35% of r²SCAN's mean gap), two each way, so a search can miss a lower form. In cells four times as large, relaxed again in r²SCAN at the lower cutoff and with no new search, 55 formation energies moved by 0.13 eV, and 39 levels by 0.12 (root mean squares; both about 9% of that gap). Those of charged added O, of two holes and of two trapped electrons moved by up to 0.5. At the same structures, 16 r²SCAN levels differed in VASP by 0.04 eV, and 47 formation energies by 0.08 (root mean squares; 3 and 6% of that gap). From each method's conduction edge, 27 two-electron levels of added O, and of N, F or Cl in an O's place, lay on average 0.60 eV higher in r²SCAN than in the RPA with G₀W₀'s edge, and 0.42 higher in HSE06 (20 and 14% of G₀W₀'s gap). DD-PBE0's and HISS's differed from the RPA's by 2 and 4% of it (root mean squares).", "lab_check": "No energy or level of this defect in an amorphous film was compared with a measurement, so those and their trends with composition are unchecked. We found no sound measured energy of a peroxide of In, Ga or Zn. In crystals, the enthalpies of making Li₂O₂, SrO₂ and BaO₂ from their metals' oxides and O₂ were compared with measured ones, at 298 K and with r²SCAN's harmonic modes. HSE06's were too high by 0.29 eV for each added O (a root mean square; 49% of their size), which misses our bar of 0.2 eV, DD-PBE0's by 49%, HISS's by 41% and r²SCAN's by 27%. HSE06's changes between metals were off by 17% of the measured changes, within our bar of 50%. HSE06's gap of amorphous InGaZnO₄ is 21% under measured ones, and DD-PBE0's and HISS's are 8 to 9% over.", "cell": {"atoms": "In48 Ga12 Zn12 O102", "side_Å": 13.24, "film's_density_g/cm³": 6.37}, "site": "cell 7, site 169, an O that was chosen at random, apart from its cell's others", "cell's_gap_eV": {"r²SCAN": 1.05, "HSE06": 2.12, "DD-PBE0": 2.87, "HISS": 3.0, "HSE06, relaxed": 2.22}, "calculated_static_permittivity_in_the_correction": 14.0, "charges": [{"charge": "0", "starting_structures": "51", "it_is": "a peroxide ion", "bonds": ["O–O at 1.516 Å"], "its_anions": [{"atom": "O", "its_metals_(and_how_many_O_each_has)": "Zn at 2.04 Å (5 O), In at 2.20 Å (6 O), In at 2.46 Å (6 O)", "Bader_charge_e": -0.72}, {"atom": "O", "its_metals_(and_how_many_O_each_has)": "In at 2.10 Å (6 O), In at 2.35 Å (6 O)", "Bader_charge_e": -0.71}], "from_the_chosen_site_Å": 2.81, "film's_change": {"furthest_move": "O by 0.42 Å"}, "atoms_within_3.5_Å_xyz": "O 0.67 -0.24 0.27; O -0.67 0.24 -0.27; In -1.46 -1.25 0.98; Zn 1.66 -0.26 -1.51; In 0.92 1.11 1.99; O 0.73 1.51 -2.14; In -0.60 2.53 -0.81; O -1.23 0.35 2.51; O 0.85 2.75 0.67; O 0.13 -1.06 -2.79; O -2.47 2.41 0.06; O -2.53 0.16 -2.36; O -2.31 -2.53 -0.54", "its_own_atoms'_wavenumbers_cm⁻¹": [833, 512, 434, 274, 235, 197], "formation_energy_eV": {"r²SCAN": 0.82, "HSE06": 1.06, "DD-PBE0": 1.05, "HISS": 1.02, "HSE06, relaxed": 1.05}, "to_add_for_a_free_energy_eV": {"against": "0.2 bar of O₂"}}, {"charge": "−1", "starting_structures": "8, of which 7 spread the hole over many atoms", "its_anions": [{"atom": "O", "its_metals_(and_how_many_O_each_has)": "In at 2.13 Å (5 O), In at 2.22 Å (6 O), In at 2.33 Å (7 O), In at 2.37 Å (6 O)", "Bader_charge_e": -1.1, "spin": 0.37}], "atoms_with_at_least_0.1_of_the_hole's_spin": [{"atom": "O", "its_metals_(and_how_many_O_each_has)": "In at 2.11 Å (6 O), In at 2.12 Å (6 O), In at 2.23 Å (7 O)", "Bader_charge_e": -0.99, "spin": 0.51, "is_the_defect's_own_atom": false}, {"atom": "O", "its_metals_(and_how_many_O_each_has)": "In at 2.13 Å (5 O), In at 2.22 Å (6 O), In at 2.33 Å (7 O), In at 2.37 Å (6 O)", "Bader_charge_e": -1.1, "spin": 0.37, "from_the_first_Å": 2.31, "is_the_defect's_own_atom": true}], "from_the_chosen_site_Å": 2.94, "film's_change": {"furthest_move": "O by 0.95 Å", "move_over_0.5_Å": "3 O and 1 In", "bonds_broken": "4 In–O", "bonds_made": "3 In–O"}, "atoms_within_3.5_Å_xyz": "O 0.00 0.00 0.00; In -1.92 -0.23 -0.89; In 1.36 1.67 -0.53; O -0.09 2.11 0.93; In -1.00 0.42 2.06; In 0.65 -2.05 1.01; O -1.53 -1.84 1.32; O -0.77 -0.88 -2.56; O 0.70 -0.60 2.75; O 2.57 -1.31 0.66; O -2.66 0.97 0.87; O 0.30 1.83 -2.46; O 2.66 0.52 -1.78; In 1.17 -0.12 -3.21; O -0.30 -3.38 -0.48", "formation_energy_eV": {"r²SCAN": 0.52, "HSE06": 0.77, "DD-PBE0": 0.44, "HISS": 0.34, "HSE06, relaxed": 0.74}, "of_which_the_images'_correction_in_r²SCAN_eV": 0.08, "the_hole_as_it_relaxed_in_HSE06_directly,_with_that_method's_lengths_and_spins": {"its_anions": [{"atom": "O", "its_metals_(and_how_many_O_each_has)": "In at 2.11 Å (5 O), In at 2.22 Å (6 O), In at 2.31 Å (7 O), In at 2.42 Å (6 O)", "spin": 0.38}], "atoms_with_at_least_0.1_of_the_hole's_spin": [{"atom": "O", "its_metals_(and_how_many_O_each_has)": "In at 2.11 Å (6 O), In at 2.12 Å (5 O), In at 2.24 Å (7 O)", "spin": 0.56, "is_the_defect's_own_atom": false}, {"atom": "O", "its_metals_(and_how_many_O_each_has)": "In at 2.11 Å (5 O), In at 2.22 Å (6 O), In at 2.31 Å (7 O), In at 2.42 Å (6 O)", "spin": 0.38, "from_the_first_Å": 2.25, "is_the_defect's_own_atom": true}], "from_the_chosen_site_Å": 2.94, "from_the_other_charges'_forms_Å": {"0": 2.2, "−2": 0.2}, "film's_change": {"furthest_move": "O by 0.93 Å", "move_over_0.5_Å": "3 O and 1 In", "bonds_broken": "5 In–O", "bonds_made": "3 In–O"}, "formation_energy_eV": {"HSE06, relaxed": 0.74}}}, {"charge": "−2", "starting_structures": "39", "it_is": "an oxide ion", "its_anions": [{"atom": "O", "its_metals_(and_how_many_O_each_has)": "In at 2.10 Å (5 O), In at 2.20 Å (6 O), In at 2.20 Å (6 O), In at 2.31 Å (6 O)", "Bader_charge_e": -1.3}], "from_the_chosen_site_Å": 2.92, "film's_change": {"furthest_move": "O by 1.11 Å", "move_over_0.5_Å": "4 O", "bonds_broken": "4 In–O", "bonds_made": "3 In–O"}, "atoms_within_3.5_Å_xyz": "O 0.00 0.00 0.00; In -1.90 -0.10 -0.88; In 1.21 1.78 -0.42; In 0.63 -1.88 0.96; In -0.91 0.70 2.01; O -0.10 2.48 1.03; O -1.56 -1.80 1.30; O -0.82 -0.72 -2.61; O 0.71 -0.43 2.74; O 2.61 -1.22 0.71; O -2.65 1.14 0.86; O 0.23 1.98 -2.43; O 2.60 0.70 -1.70; O -0.31 -3.26 -0.51; In 1.14 0.05 -3.15", "its_own_atoms'_wavenumbers_cm⁻¹": [509, 474, 340], "formation_energy_eV": {"r²SCAN": -0.35, "HSE06": -0.43, "DD-PBE0": -1.1, "HISS": -1.36, "HSE06, relaxed": -0.5}, "of_which_the_images'_correction_in_r²SCAN_eV": 0.37, "to_add_for_a_free_energy_eV": {"against": "0.2 bar of O₂", "100 °C": 0.39}}], "between_the_charges'_forms_in_r²SCAN_Å": {"0 and −1": 2.2, "0 and −2": 2.1, "−1 and −2": 0.2}, "levels_from_the_conduction_edge_eV": {"(0/−2)": {"r²SCAN": -0.59, "HSE06": -0.75, "DD-PBE0": -1.08, "HISS": -1.19, "HSE06, relaxed": -0.78}, "(0/−1)": {"r²SCAN": -0.3, "HSE06": -0.29, "DD-PBE0": -0.62, "HISS": -0.68, "HSE06, relaxed": -0.31}, "(−1/−2)": {"r²SCAN": -0.87, "HSE06": -1.2, "DD-PBE0": -1.54, "HISS": -1.7, "HSE06, relaxed": -1.24}}, "those_levels_over_the_valence_edge_eV": {"(0/−2)": {"r²SCAN": 0.46, "HSE06": 1.37, "DD-PBE0": 1.79, "HISS": 1.81, "HSE06, relaxed": 1.44}, "(0/−1)": {"r²SCAN": 0.75, "HSE06": 1.83, "DD-PBE0": 2.26, "HISS": 2.32, "HSE06, relaxed": 1.91}, "(−1/−2)": {"r²SCAN": 0.17, "HSE06": 0.91, "DD-PBE0": 1.33, "HISS": 1.3, "HSE06, relaxed": 0.98}}, "correlation_energy_U,_the_second_electron's_level_less_the_first's_eV": {"r²SCAN": -0.58, "HSE06": -0.91, "DD-PBE0": -0.92, "HISS": -1.02, "HSE06, relaxed": -0.93}, "stablest_of_these_charges_at_the_conduction_edge,_before_any_hop": {"r²SCAN": "−2", "HSE06": "−2", "DD-PBE0": "−2", "HISS": "−2", "HSE06, relaxed": "−2"}, "those_methods_agree_on_it": true, "note_on_the_runs": "A run of rough relaxations has up to four, with the time of all and the steps of the longest.", "run_times": ["rough r²SCAN relaxations of a search, in our DFT code, 36 runs (174 to 175 atoms): 135 to 1,298 s each on 4 vCPUs (AMD EPYC, Intel Xeon).", "relaxations with a learned potential, and not DFT, 2 runs (175 atoms): 6 s each on one shared H100.", "r²SCAN relaxation and single point, in our DFT code, 3 runs (175 atoms): 290 to 485 s each on 8 vCPUs (AMD EPYC, Intel Xeon).", "single points in HSE06, DD-PBE0, HISS, with the search for lower states, in our DFT code, 3 runs (175 atoms): 44 to 133 s each on one H100.", "HSE06 relaxation and single point, in our DFT code, 4 runs (175 atoms): 34 to 77 s each on one H100.", "r²SCAN force constants by finite differences, in our DFT code, 3 runs (174 to 175 atoms): 288 to 798 s each on 8 vCPUs (AMD EPYC, Intel Xeon).", "the molecule O₂ in each method, in our DFT code (2 atoms): 58 s on one H200.", "rough r²SCAN relaxations of a search, in our DFT code (174 atoms): 11 s on one H200.", "r²SCAN relaxation and single point, in our DFT code (174 atoms): 15 s on one H200.", "single points in HSE06, DD-PBE0, HISS, with the search for lower states, in our DFT code (174 atoms): 43 s on one H200.", "HSE06 relaxation and single point, in our DFT code (174 atoms): 33 s on one H200.", "single points in r²SCAN, HSE06, DD-PBE0, HISS, with the search for lower states, in our DFT code (174 atoms): 137 s on one H200.", "single points in HSE06, with the search for lower states, in our DFT code (174 atoms): 41 s on one H200."]}